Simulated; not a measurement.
{"formula": "BiTaO4", "space_group": "Pnc2", "property": "Seebeck coefficient against doping and temperature", "of": {"carriers": "electrons"}, "method": {"name": "Boltzmann equation at a constant relaxation time, on r²SCAN's bands with spin–orbit coupling", "program": "The DFT code and BoltzTraP2 26.3.1", "known_error": "In our only tests with gaps over 1 eV in r²SCAN, on three oxides and TiCoSb, whose gaps reach 2.2 eV, it fell short of all 14 measured coefficients, typically by a third."}, "notes": ["BoltzTraP2 interpolated the bands from 301 k-points that symmetry leaves distinct, and misses further points near the edges by about 2 meV.", "Each mass is that of one parabolic band with as many electrons and the same conductivity or Seebeck coefficient.", "The values without an axis are for grains of all orientations side by side.", "While one sign of carrier conducts, the coefficient depends on how the relaxation time changes with energy, and not on its length. The second set of values has scattering in proportion to the density of states, which in doped crystals missed measurements by more, nearly always falling short, and sometimes had the wrong sign.", "Doping only moves the Fermi level in the static crystal's bands, which is crude at 10²¹ per cm³. Phonon drag and polarons are left out, and whether the crystal can be so doped or so heated isn't calculated.", "The remaining notes are on the crystal's structure and ground state.", "With spin–orbit coupling a gap in r²SCAN is usually too narrow, so it needn't be nearer the real one than the gap without."], "caution": "Some of these results are doubtful; see the notes after them.", "values": {"net_doping_per_cm3": [1e+18, 1e+19, 1e+20, 1e+21], "seebeck_coefficient_microvolt_per_K": {"300 K": [-642, -444, -253, -88], "600 K": [-728, -530, -332, -145], "900 K": [-772, -574, -376, -184]}, "seebeck_coefficient_with_scattering_by_density_of_states_microvolt_per_K": {"300 K": [-565, -368, -183, -52], "600 K": [-668, -470, -275, -100], "900 K": [-722, -524, -327, -140]}, "seebeck_coefficient_by_axis_microvolt_per_K": {"a": {"300 K": [-650, -452, -260, -88], "600 K": [-729, -530, -333, -142], "900 K": [-771, -573, -375, -181]}, "b": {"300 K": [-642, -444, -252, -89], "600 K": [-729, -530, -334, -147], "900 K": [-772, -573, -375, -182]}, "c": {"300 K": [-591, -393, -202, -65], "600 K": [-710, -512, -318, -162], "900 K": [-794, -596, -400, -224]}}, "conductivity_over_relaxation_time_1e18_per_ohm_m_s": {"300 K": [0.018, 0.18, 1.8, 15], "600 K": [0.014, 0.14, 1.4, 12], "900 K": [0.011, 0.11, 1.1, 10]}, "conductivity_over_relaxation_time_by_axis_1e18_per_ohm_m_s": {"a": {"300 K": [0.027, 0.27, 2.7, 24], "600 K": [0.022, 0.22, 2.2, 19], "900 K": [0.017, 0.17, 1.7, 15]}, "b": {"300 K": [0.024, 0.24, 2.4, 19], "600 K": [0.019, 0.19, 1.8, 16], "900 K": [0.015, 0.15, 1.5, 13]}, "c": {"300 K": [0.0039, 0.039, 0.34, 1.7], "600 K": [0.0022, 0.022, 0.21, 1.6], "900 K": [0.0018, 0.018, 0.17, 1.6]}}, "fermi_level_above_the_conduction_band_bottom_eV": {"300 K": [-0.13, -0.07, 0.0, 0.1], "600 K": [-0.32, -0.2, -0.08, 0.07], "900 K": [-0.53, -0.35, -0.17, 0.03]}, "conductivity_mass_in_electron_masses": {"300 K": [1.5, 1.5, 1.6, 1.9], "600 K": [2.0, 2.0, 2.0, 2.3], "900 K": [2.5, 2.5, 2.5, 2.8]}, "seebeck_mass_in_electron_masses": {"300 K": [3.2, 3.2, 3.2, 3.1], "600 K": [3.1, 3.1, 3.1, 2.9], "900 K": [2.9, 2.9, 2.9, 2.8]}, "highest_power_factor_over_relaxation_time_1e10_W_per_m_K2_s": {"300 K": 15, "600 K": 27, "900 K": 34}, "doping_at_that_power_factor_per_cm3": {"300 K": 4e+20, "600 K": 7e+20, "900 K": 1e+21}, "seebeck_coefficient_at_that_power_factor_microvolt_per_K": {"300 K": -155, "600 K": -175, "900 K": -184}, "gap_of_these_bands_eV": 3.19}, "structure": {"cell": {"a": 5.431, "b": 5.301, "c": 5.718}, "sites": [["Bi", "2a", 0, 0, 0], ["Ta", "2b", 0.5, 0, 0.3983], ["O", "4c", 0.2023, 0.1644, 0.3031], ["O", "4c", 0.3573, 0.742, 0.1037]], "relaxed_in": "r²SCAN", "starting_structure": "a calculated one from the Alexandria database"}, "ground_state": {"method": "r²SCAN", "program": "dft", "energy_above_hull_meV_per_atom": 61, "magnetic_order": "none"}, "notes_on_the_results": {"notes": ["The bands have a gap of 3.19 eV, against a gap of 3.71 eV without spin–orbit coupling.", "Within 0.3 eV of their bottom, the conduction bands have minima at a point near k = (0.18, 0.33, 0.49) (4 valleys, in one spin–orbit branch), at a point near k = (0.5, 0.08, 0) (2 valleys, in one spin–orbit branch, 0.16 eV higher), at the zone-boundary point k = (0.5, 0, 0) (one valley, in one spin–orbit branch, 0.18 eV higher), at the zone-boundary point k = (0, 0.5, 0) (one valley, in one spin–orbit branch, 0.23 eV higher) and further off at other points. Here k is in the reciprocal axes of the conventional cell. Valleys with a barrier of under 15 meV between them count as one. Where the coupling parts the spins, a valley that is named for a point may lie beside it.", "The highest power factor is sought among the dopings of 10¹⁷ to 10²¹ per cm³ that give the coefficient the carriers' own sign, and leave the Fermi level within 0.5 eV of the gap. At 900 K it is still rising at one of those limits.", "The remaining notes are on the crystal's structure and ground state.", "The crystal lies 61 meV per atom above another structure of this formula, a measured one (COD 1532721) in space group Pnna.", "Without spin–orbit coupling, a wide gap in r²SCAN of an oxide of Bi is typically within about 10% of the measured edge of absorption."]}, "run_times": {"this_property": ["r²SCAN+SOC single point with band energies, 3 runs (12 atoms, 54 k-points): from 17 s (bands at 54 k-points) to 46 s (bands at 237 k-points) on 16 vCPUs (AMD EPYC), summing to 81 s.", "BoltzTraP2, band interpolation and Boltzmann transport (12 atoms, 20 bands, 301 irreducible k-points): 9 s on 4 vCPUs (Intel Xeon).", "BoltzTraP2, band interpolation and search for valleys (12 atoms, 20 bands, 301 irreducible k-points): 3 s on 4 vCPUs (Intel Xeon).", "Together these used 22 vCPU-minutes."]}}